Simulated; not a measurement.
{"formula": "InSn5Se6", "space_group": "C2/m", "property": "relaxed structure and formation energy", "method": {"name": "r²SCAN+rVV10", "program": "dft"}, "notes": ["A learned potential took the relaxation's first steps, and DFT finished it. No distortion of lower symmetry was looked for, except any that an order of spins or orbitals brings, so the crystal may be unstable against one.", "The values with spin–orbit coupling rest on a further run, with no atom moved. All the others leave it out.", "The hull is built from a list of measured and predicted phases of these elements, in the same method. Most of those were relaxed by a learned potential and then loosely by DFT, which in a few left the potential's cell as it was.", "The states at the Fermi level are averaged over about 0.1 eV.", "A label such as Sn1 counts that element's sites, in the structure's order.", "The formation energy is relative to fcc In, grey Sn and trigonal Se.", "Our list of phases has no other structure of this formula, so none was compared."], "values": {"formation_energy_eV_per_atom": -0.444, "energy_above_hull_meV_per_atom": 63, "cohesive_energy_eV_per_atom": 3.46, "band_gap_eV": 0.0, "states_at_fermi_level_per_eV_per_atom": 0.27, "unenhanced_sommerfeld_coefficient_mJ_per_K2_per_mol_of_atoms": 0.63, "density_g_per_cm3": 6.17, "volume_Å3_per_atom": 26.5, "magnetic_order": "none", "formation_energy_with_spin_orbit_eV_per_atom": -0.435, "band_gap_with_spin_orbit_eV": 0.0, "states_at_fermi_level_with_spin_orbit_per_eV_per_atom": 0.28, "dimensions_of_bonding": 3, "is_polar": false, "nearest_neighbours_Å": {"In–Se": 2.97, "Sn–Se": 2.97}, "neighbours": {"In": "6 Se (2 at 2.97 and 4 at 2.98 Å) [InSe₆ octahedron]", "Sn1": "6 Se at 2.98 Å [SnSe₆ octahedron]", "Sn2": "6 Se (2 at 2.97, 2 at 2.98 and 2 at 2.99 Å) [SnSe₆ octahedron]", "Sn3": "6 Se (4 at 2.97 and 2 at 3.01 Å) [SnSe₆ octahedron]", "Se1": "1 In at 2.97 Å and 5 Sn (2 at 2.97, 1 at 2.98 and 2 at 3.01 Å)", "Se2": "5 Sn (2 at 2.97, 2 at 2.98 and 1 at 2.99 Å) and 1 In at 2.98 Å"}, "lowest_mixture_of_other_formulas": [{"formula": "SnSe", "space_group": "Pnma", "share_of_atoms": 0.833, "formation_energy_eV_per_atom": -0.478, "structure_is_from": "the Materials Project"}, {"formula": "InSe", "space_group": "R3m", "share_of_atoms": 0.167, "formation_energy_eV_per_atom": -0.654, "structure_is_from": "the Materials Project"}], "energy_above_that_mixture_meV_per_atom": 63}, "structure": {"cell": {"a": 7.295, "b": 12.661, "c": 7.298, "beta": 109.34}, "sites": [["In", "2a", 0, 0, 0], ["Sn", "2d", 0, 0.5, 0.5], ["Sn", "4g", 0, 0.3343, 0], ["Sn", "4h", 0, 0.1691, 0.5], ["Se", "4i", 0.2495, 0, 0.7508], ["Se", "8j", 0.2505, 0.3337, 0.7501]], "relaxed_in": "r²SCAN+rVV10", "before_relaxation": {"source": "a calculated one from the Alexandria database", "space_group": "C2/m", "cell": {"a": 7.399, "b": 12.855, "c": 7.362, "beta": 109.65}, "sites": [["In", "2a", 0, 0, 0], ["Sn", "2d", 0, 0.5, 0.5], ["Sn", "4g", 0, 0.3346, 0], ["Sn", "4h", 0, 0.1692, 0.5], ["Se", "4i", 0.251, 0, 0.7505], ["Se", "8j", 0.2494, 0.333, 0.749]]}}, "notes_on_the_results": {"notes": ["Through its 6 Se, In shares edges with 12 Sn, and corners with 6 Sn. Through their 6 Se, Sn1 and Sn3 each share edges with 2 In and 10 Sn, and corners with 2 In and 4 Sn (Sn–Se–Sn 179 to 180°). Through its 6 Se, Sn2 shares edges with 3 In and 9 Sn, and corners with 6 Sn (Sn–Se–Sn 179 to 180°).", "The relaxed crystal is itself among the listed phases, one from Alexandria.", "No moments survive from a start with parallel spins."], "on_the_method": {"known_error": "On compounds with a large volume per atom in our tests, it missed measured formation enthalpies by 0.06 eV per atom and volumes by 1.7% on average. Its competing phases and elements may have used any of our builds. Put on one zero, their energies agreed within 0.13 meV per atom in nine of ten, but about one magnetic run in fifty ended in another state."}}, "run_times": {"relaxation_and_ground_state": ["The learned potential PET-MAD, first guess at the structure, which DFT may not use (12 atoms): 14 s on 4 vCPUs (AMD EPYC).", "r²SCAN+rVV10 single point (12 atoms, 3×3×3 k-mesh, spin-polarised): 15 s on 4 vCPUs (AMD EPYC).", "r²SCAN+rVV10 single point, 3 runs (12 atoms): from 9 s (5×5×5 k-mesh, light settings) to 15 s (288 k-points) on 16 vCPUs (AMD EPYC), summing to 34 s.", "r²SCAN+rVV10 relaxation, 2 runs (12 atoms): 14 s (5×5×5 k-mesh, 5 steps) and 22 s (288 k-points, 4 steps) on 16 vCPUs (AMD EPYC).", "r²SCAN+rVV10 single point with band energies (12 atoms, 160 k-points, bands at 241 k-points): 29 s on 16 vCPUs (AMD EPYC).", "r²SCAN+rVV10 single point with density of states (12 atoms, 4×4×4 k-mesh, 8×8×8 k-mesh for the density of states): 12 s on 16 vCPUs (AMD EPYC).", "r²SCAN+rVV10+SOC single point with density of states (12 atoms, 4×4×4 k-mesh, 8×8×8 k-mesh for the density of states): 40 s on 16 vCPUs (AMD EPYC).", "Together these used 42 vCPU-minutes."]}}